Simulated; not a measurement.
{"formula": "BaMg2Au2Sn2", "space_group": "R-3m", "property": "relaxed structure and formation energy", "method": {"name": "r²SCAN", "program": "dft", "known_error": "On alloys and other crystals with few anions or none in our tests, it missed measured formation enthalpies by 0.05 eV per atom and volumes by 1.5% on average. Its competing phases and elements may have used any of our builds. Put on one zero, their energies agreed within 0.13 meV per atom in nine of ten, but about one magnetic run in fifty ended in another state."}, "notes": ["A learned potential took the relaxation's first steps, and DFT finished it. No distortion of lower symmetry was looked for, except any that an order of spins or orbitals brings, so the crystal may be unstable against one.", "The values with spin–orbit coupling rest on a further run, with no atom moved. All the others leave it out.", "The hull is built from a list of measured and predicted phases of these elements, in the same method. Most of those were relaxed by a learned potential and then loosely by DFT, which in a few left the potential's cell as it was.", "In our tests the cohesive energies of 22 transition metals missed by 0.4 eV per atom on average, and a compound carries its elements' errors in proportion.", "The states at the Fermi level are averaged over about 0.1 eV.", "The formation energy is relative to bcc Ba, hcp Mg, fcc Au and grey Sn.", "Our list of phases has no other structure of this formula, so none was compared.", "r²SCAN puts grey tin, the reference for Sn, about 0.1 eV per atom too far below white tin, the metal (against the real difference in Mehl et al., arXiv:2010.07168). So a metal's formation energy can be about 0.1 eV too high for each Sn atom, as our fit to measured intermetallics also finds, with a wide scatter. That changes its energy above the hull only where elemental Sn is a competing phase."], "values": {"formation_energy_eV_per_atom": -0.595, "energy_above_hull_meV_per_atom": 52, "cohesive_energy_eV_per_atom": 3.28, "band_gap_eV": 0.0, "states_at_fermi_level_per_eV_per_atom": 0.26, "unenhanced_sommerfeld_coefficient_mJ_per_K2_per_mol_of_atoms": 0.61, "density_g_per_cm3": 7.73, "volume_Å3_per_atom": 25.1, "magnetic_order": "none", "formation_energy_with_spin_orbit_eV_per_atom": -0.605, "band_gap_with_spin_orbit_eV": 0.0, "states_at_fermi_level_with_spin_orbit_per_eV_per_atom": 0.25, "dimensions_of_bonding": 3, "is_polar": false, "nearest_neighbours_Å": {"Au–Sn": 2.79, "Mg–Au": 2.83, "Ba–Sn": 3.56}, "neighbours": {"Ba": "6 Sn at 3.56 Å, 2 Mg at 3.85 Å and 6 Au at 4.05 Å", "Mg": "3 Au at 2.83 Å, 4 Sn (1 at 3.09 and 3 at 3.10 Å), 3 Mg at 3.12 Å and 1 Ba at 3.85 Å [3 more Au at 3.61 Å]", "Au": "3 Sn at 2.79 Å, 3 Mg at 2.83 Å, 1 Au at 3.22 Å and 3 Ba at 4.05 Å [3 more Mg at 3.61 Å]", "Sn": "3 Au at 2.79 Å, 4 Mg (1 at 3.09 and 3 at 3.10 Å) and 3 Ba at 3.56 Å"}, "lowest_mixture_of_other_formulas": [{"formula": "MgAu", "space_group": "Pm-3m", "share_of_atoms": 0.571, "formation_energy_eV_per_atom": -0.61, "structure_is_from": "the Materials Project"}, {"formula": "BaSn2", "space_group": "P-3m1", "share_of_atoms": 0.429, "formation_energy_eV_per_atom": -0.696, "structure_is_from": "the Materials Project"}], "energy_above_that_mixture_meV_per_atom": 52}, "structure": {"cell": {"a": 4.681, "c": 27.774}, "sites": [["Ba", "3a", 0, 0, 0], ["Mg", "6c", 0, 0, 0.1386], ["Au", "6c", 0, 0, 0.4419], ["Sn", "6c", 0, 0, 0.2497]], "relaxed_in": "r²SCAN", "before_relaxation": {"source": "a calculated one from the Alexandria database", "space_group": "R-3m", "cell": {"a": 4.723, "c": 27.812}, "sites": [["Ba", "3a", 0, 0, 0], ["Mg", "6c", 0, 0, 0.1387], ["Au", "6c", 0, 0, 0.4421], ["Sn", "6c", 0, 0, 0.2506]]}}, "notes_on_the_results": {"notes": ["No moments survive from a start with parallel spins.", "Its electrons could fill whole bands, but these overlap the next by at least 1.70 eV."]}, "run_times": {"relaxation_and_ground_state": ["The learned potential PET-MAD, first guess at the structure, which DFT may not use (7 atoms): 11 s on 4 vCPUs (Intel Xeon).", "r²SCAN single point, 4 runs (7 atoms): from 9 s (242 k-points, light settings) to 16 s (578 k-points) on 4 vCPUs (AMD EPYC), summing to 49 s.", "r²SCAN relaxation (7 atoms, 256 k-points, 6 steps): 21 s on 4 vCPUs (AMD EPYC).", "r²SCAN relaxation (7 atoms, 578 k-points, 7 steps): 13 s on 16 vCPUs (AMD EPYC).", "r²SCAN single point with band energies (7 atoms, 338 k-points, bands at 154 k-points): 10 s on 16 vCPUs (AMD EPYC).", "r²SCAN single point with density of states (7 atoms, 108 k-points, 864-point k-mesh for the density of states): 17 s on 4 vCPUs (AMD EPYC).", "r²SCAN+SOC single point with density of states (7 atoms, 108 k-points, 864-point k-mesh for the density of states): 20 s on 16 vCPUs (AMD EPYC).", "Together these used 18 vCPU-minutes."]}}